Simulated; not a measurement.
{"formula": "Tl3Bi2InS6", "space_group": "C2/m", "property": "electric field gradients and quadrupole couplings", "method": {"name": "r²SCAN+rVV10", "program": "dft", "known_error": "In our tests on 74 crystals, 83 quadrupole couplings of various elements lay typically 10% from the measured ones, and within 25% four times in five, though small ones can be far off."}, "notes": ["The gradients are for atoms at rest. Vzz is the tensor's principal value of largest size. A coupling is the size of eQVzz/h, for the isotope's tabulated quadrupole moment Q (Stone, IAEA, INDC(NDS)-0833, 2021, and for Bi arXiv:2503.19488). A site's number counts its element's sites in the structure's order. The gradients are calculated with harder PAW data than usual, which can change the gradients at elements other than Bi by about a tenth.", "Spin–orbit coupling is left out, which can move the gradients at and beside Tl, Bi and In. In our tests it moved some heavy elements' by next to nothing, and Bi's in Bi₂Se₃ by over half.", "The remaining notes are on the crystal's structure and ground state.", "The ground state's two gaps alone don't show whether spin–orbit coupling has inverted the bands.", "Without spin–orbit coupling, the gap in r²SCAN+rVV10 of a compound of Pb, Bi or Po can be far wider than the real one, as it is in PbTe and Bi₂Te₃.", "With spin–orbit coupling a gap in r²SCAN+rVV10 is usually too narrow, unless the bands are inverted, so it needn't be nearer the real one than the gap without."], "caution": "Some of these results are doubtful; see the notes after them.", "structure": {"cell": {"a": 6.971, "b": 12.025, "c": 7.738, "beta": 107.4}, "sites": [["Tl", "2a", 0, 0, 0], ["Tl", "4g", 0, 0.3295, 0], ["Bi", "4h", 0, 0.1664, 0.5], ["In", "2d", 0, 0.5, 0.5], ["S", "4i", 0.2551, 0, 0.7111], ["S", "8j", 0.2244, 0.3427, 0.7031]], "relaxed_in": "r²SCAN+rVV10", "starting_structure": "a calculated one from the Alexandria database"}, "values": {"sites": {"Tl1": {"Vzz_1e21_V_per_m2": -9.47, "asymmetry": 0.43}, "Tl2": {"Vzz_1e21_V_per_m2": -8.13, "asymmetry": 0.01}, "Bi": {"Vzz_1e21_V_per_m2": 3.05, "asymmetry": 0.17, "Vzz_axis": "at 56° to its shortest bond (to S)", "isotope": "209Bi", "quadrupole_coupling_size_MHz": 31.1, "highest_NQR_line_MHz": 5.18}, "In": {"Vzz_1e21_V_per_m2": 2.46, "asymmetry": 0.47, "isotope": "115In", "quadrupole_coupling_size_MHz": 45.8, "highest_NQR_line_MHz": 7.5}, "S1": {"Vzz_1e21_V_per_m2": 0.83, "asymmetry": 0.48, "isotope": "33S", "quadrupole_coupling_size_MHz": 1.39, "highest_NQR_line_MHz": 0.721}, "S2": {"Vzz_1e21_V_per_m2": -1.28, "asymmetry": 0.94, "isotope": "33S", "quadrupole_coupling_size_MHz": 2.15, "highest_NQR_line_MHz": 1.22}}}, "ground_state": {"method": "r²SCAN+rVV10", "program": "dft", "energy_above_hull_meV_per_atom": 7, "magnetic_order": "none"}, "notes_on_the_results": {"notes": ["By Löwdin's projections, Bi's p orbital along the axis of Vzz holds 0.71 electrons, and the two across it 0.72 each on average. These counts move charge from anions to cations, so they compare only between sites with like neighbours, and to about 0.03 electron. In our tests an imbalance of under 0.2 electron followed the gradient poorly.", "Where the asymmetry is near 1, Vzz's sign and axis say little."]}, "run_times": {"this_property": ["r²SCAN+rVV10 single point with electric field gradients (12 atoms, 135 k-points, 800 eV cutoff): 11 s on 16 vCPUs (AMD EPYC).", "r²SCAN+rVV10 single point (12 atoms, 135 k-points): 12 s on 16 vCPUs (Intel Xeon).", "Together these used 6.1 vCPU-minutes."]}}